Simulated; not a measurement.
{"formula": "CaLa2CoO6", "space_group": "P2_1/c", "property": "band gap", "method": {"name": "HSE06, without phonons or spin–orbit coupling", "program": "dft", "known_error": "In our tests on 44 magnetic insulators of 3d metals, HSE06 missed the measured gap, mostly an edge of absorption, by 0.7 eV on average, and was usually too wide."}, "notes": ["The least direct gap is taken within one spin.", "Excitations within a partly filled d shell can absorb light far below this gap.", "The remaining notes are on the crystal's structure and ground state.", "r²SCAN+U can choose the wrong magnetic order, or give one to a crystal that really has none."], "caution": "The crystal's structure or ground state is in some doubt; see the notes after the results.", "structure": {"cell": {"a": 5.622, "b": 5.716, "c": 9.727, "beta": 124.57}, "sites": [["Ca", "2a", 0, 0, 0], ["La", "4e", 0.2626, 0.0444, 0.7504], ["Co", "2d", 0.5, 0, 0.5], ["O", "4e", 0.1824, 0.0287, 0.2733], ["O", "4e", 0.2786, 0.6882, 0.0465], ["O", "4e", 0.3678, 0.2304, 0.0521]], "relaxed_in": "r²SCAN+U (U = 2.3 eV on Co)", "starting_structure": "a calculated one from the Open Quantum Materials Database"}, "values": {"band_gap_eV": 3.1, "gap_type": "between opposite spins", "valence_top_at": "Γ", "conduction_bottom_at": "Γ", "least_direct_gap_eV": 3.18, "least_direct_gap_at": "Γ", "sizes_of_the_largest_moments_within_atomic_spheres_μB": {"Co": 1.02}}, "ground_state": {"method": "r²SCAN+U", "program": "dft", "energy_above_hull_meV_per_atom": 36, "band_gap_eV": 1.97, "magnetic_order": "ferromagnetic", "kind_of_order_is_decided_in_this_method": false}, "notes_on_the_results": {"notes": ["The valence top is in the majority spin, and the conduction bottom in the other.", "The remaining notes are on the crystal's structure and ground state.", "The magnetic order is undecided, since the lowest states are too close to rank with confidence.", "The gap depends on the order: in r²SCAN+U and on the same k-points, another state, with opposed spins and no net moment, has a gap that is 0.06 eV wider."]}, "run_times": {"this_property": ["HSE06 single point with band energies (20 atoms, 36 k-points, bands at 6 k-points, spin-polarised): 1.7 min on 16 vCPUs (AMD EPYC)."]}}